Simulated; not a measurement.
{"formula": "Pr3Au3Bi4", "space_group": "I-43d", "property": "pair of antisites", "of": {"defect": "Au and Bi on each other's sites", "charge": 0}, "method": {"name": "r²SCAN+rVV10 supercell, relaxed in a fixed cell", "program": "our DFT code", "known_error": "It wasn't checked against measurement; in our tests larger cells changed it by up to 0.52 eV, and may change it by more where the two atoms aren't neighbours or leave their sites."}, "notes": ["Two nearby atoms of unlike elements, from among Au, Bi and Pr, were exchanged in a supercell of 60 atoms that repeats every 10.3 Å, and all atoms were relaxed in the fixed cell.", "Only the neutral defect was calculated, though in a crystal with a gap a charged one may cost less.", "The values leave out spin–orbit coupling.", "The remaining notes are on the crystal's structure and ground state.", "Pr is calculated as trivalent, with its 4f electrons held in the core, so their moment and levels are left out. Its PAW file is pslibrary's, regenerated with an added f projector that was set by agreement with VASP.", "The ground state leaves out spin–orbit coupling, which may narrow or close its gap.", "Without spin–orbit coupling, the gap in r²SCAN+rVV10 of a compound of Pb, Bi or Po can be far wider than the real one, as it is in PbTe and Bi₂Te₃."], "caution": "The crystal's structure or ground state is in some doubt; see the notes after the results.", "structure": {"cell": {"a": 10.26}, "sites": [["Pr", "12a", 0.375, 0, 0.25], ["Au", "12b", 0.875, 0, 0.25], ["Bi", "16c", 0.0881, 0.0881, 0.0881]], "relaxed_in": "r²SCAN+rVV10", "starting_structure": "a calculated one from the Materials Project"}, "values": {"energy_to_exchange_two_nearby_atoms_eV": 3.32}, "ground_state": {"method": "r²SCAN+rVV10", "program": "our DFT code", "energy_above_hull_meV_per_atom": 0, "magnetic_order_without_4f_moments": "none"}, "notes_on_the_results": {"notes": ["The cheapest pair that stays exchanged is Au–Bi (4.56 Å), whose exchange takes 3.32 eV.", "The mean distance to the atoms that were nearest to each site goes from 3.02 to 3.22 Å with Bi on Au's site (4 Pr and 4 Bi, which end at 3.09 to 3.32 Å) and from 2.89 to 2.79 Å with Au on Bi's site (3 Au).", "The crystal's gap in r²SCAN+rVV10 is 0.57 eV, and the swap leaves 4.0 electrons in it, about 0.3 eV above the valence band (from 0.1 to 0.7 eV in this cell).", "A learned potential (PET-OMat) gave DFT its first guesses, and found no other low minimum by pushing the atoms around this pair, leaving aside any in which it goes back. Also relaxed: Bi–Pr (3.50 Å), 0.61 eV higher; Bi–Pr (3.61 Å), 0.77 eV higher. Au–Pr (3.14 Å) and Au–Bi (2.89 Å) don't count, since on relaxing one of the two atoms goes back to its own site. But the exchange of Au–Pr (3.14 Å) then leaves another defect, with an atom of Au 3.0 Å from the nearest Au site. That takes only about 1.1 eV, on the relaxation's k-points and with no further check, so the crystal may disorder more easily than its swap suggests. Further pairs were relaxed only with that potential, which puts Au–Pr (5.74 Å) and Au–Pr (5.13 Å) higher, though it can misrank them.", "The remaining notes are on the crystal's structure and ground state.", "A further run in VASP shows that spin–orbit coupling may open, close or invert a gap in the ground state."]}, "run_times": {"this_property": ["The learned potential PET-OMat, relaxations of a supercell with an antisite pair, 2 runs (60 atoms): 30 s (4 defect positions) and 31 s (3 defect positions) on 16 vCPUs.", "Our DFT code, r²SCAN+rVV10 relaxation in a fixed cell, 7 runs (60 atoms, 9 k-points): from 53 s (4 steps) to 4.9 min (22 steps) on 16 vCPUs, summing to 14 min.", "Our DFT code, r²SCAN+rVV10 single point, 12 runs (60 atoms): from 77 s (9 k-points, spin-polarised) to 2.2 min (32 k-points) on 16 vCPUs (AMD EPYC), summing to 20 min.", "Our DFT code, r²SCAN+rVV10 single point, 2 runs (20 atoms): 18 s (3×3×3 k-mesh) and 49 s (96 k-points) on 4 vCPUs (AMD EPYC).", "Together these used 9.4 vCPU-hours.", "Its runs, timed or not, include those on the perfect crystal."]}}